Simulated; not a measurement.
{"formula": "La4InSnN", "space_group": "Cmcm", "property": "relaxed structure and formation energy", "method": {"name": "r²SCAN", "program": "dft", "known_error": "On alloys and other crystals with few anions or none in our tests, it missed measured formation enthalpies by 0.05 eV per atom and volumes by 1.5% on average. Its competing phases and elements may have used any of our builds. Put on one zero, their energies agreed within 0.13 meV per atom in nine of ten, but about one magnetic run in fifty ended in another state."}, "notes": ["A learned potential took the relaxation's first steps, and DFT finished it. No distortion of lower symmetry was looked for, except any that an order of spins or orbitals brings, so the crystal may be unstable against one.", "The values with spin–orbit coupling rest on a further run, with no atom moved. All the others leave it out.", "The hull is built from a list of measured and predicted phases of these elements, in the same method. Most of those were relaxed by a learned potential and then loosely by DFT, which in a few left the potential's cell as it was.", "The states at the Fermi level are averaged over about 0.1 eV.", "A label such as La1 counts that element's sites, in the structure's order.", "Our list of phases has no other structure of this formula, so none was compared."], "structure": {"cell": {"a": 7.047, "b": 17.24, "c": 7.057}, "sites": [["La", "4c", 0, 0.0771, 0.25], ["La", "4c", 0, 0.4141, 0.25], ["La", "8d", 0.25, 0.25, 0], ["In", "4c", 0, 0.6119, 0.25], ["Sn", "4c", 0, 0.8891, 0.25], ["N", "4c", 0, 0.2672, 0.25]], "relaxed_in": "r²SCAN", "before_relaxation": {"source": "a calculated one from the Alexandria database", "space_group": "Cmcm", "cell": {"a": 7.056, "b": 17.17, "c": 7.068}, "sites": [["La", "4c", 0, 0.0783, 0.25], ["La", "4c", 0, 0.4133, 0.25], ["La", "8d", 0.25, 0.25, 0], ["In", "4c", 0, 0.6116, 0.25], ["Sn", "4c", 0, 0.8894, 0.25], ["N", "4c", 0, 0.2683, 0.25]]}}, "values": {"formation_energy_eV_per_atom": -0.953, "energy_above_hull_meV_per_atom": 65, "cohesive_energy_eV_per_atom": 4.69, "band_gap_eV": 0.0, "states_at_fermi_level_per_eV_per_atom": 0.47, "unenhanced_sommerfeld_coefficient_mJ_per_K2_per_mol_of_atoms": 1.11, "density_g_per_cm3": 6.22, "volume_Å3_per_atom": 30.62, "magnetic_order": "none", "formation_energy_with_spin_orbit_eV_per_atom": -0.957, "band_gap_with_spin_orbit_eV": 0.0, "states_at_fermi_level_with_spin_orbit_per_eV_per_atom": 0.47, "dimensions_of_bonding": 3, "is_polar": false, "nearest_neighbours_Å": {"La–N": 2.51, "La–Sn": 3.24, "La–In": 3.41}, "neighbours": {"La1": "3 Sn (1 at 3.24 and 2 at 3.58 Å), 1 N at 3.28 Å, 2 In at 3.57 Å and 4 La at 3.89 Å", "La2": "1 N at 2.53 Å, 3 In (1 at 3.41 and 2 at 3.56 Å), 2 Sn at 3.55 Å and 4 La at 3.77 Å", "La3": "2 N at 2.51 Å (180° apart), 2 In at 3.45 Å, 2 Sn at 3.46 Å and 8 La at 3.52 to 3.89 Å", "In": "9 La at 3.41 to 3.57 Å", "Sn": "9 La at 3.24 to 3.58 Å", "N": "6 La (4 at 2.51, 1 at 2.53 and 1 at 3.28 Å)"}, "lowest_mixture_of_other_formulas": [{"formula": "La3InN", "space_group": "Pm-3m", "share_of_atoms": 0.544, "formation_energy_eV_per_atom": -1.038, "structure_is_from": "the Materials Project"}, {"formula": "La4Sn3", "space_group": "I-43d", "share_of_atoms": 0.214, "formation_energy_eV_per_atom": -0.931, "structure_is_by_analogy": true}, {"formula": "La6Sn3N2", "space_group": "I4/mmm", "share_of_atoms": 0.187, "formation_energy_eV_per_atom": -1.158, "structure_is_from": "Alexandria"}, {"formula": "La3In5", "space_group": "Cmcm", "share_of_atoms": 0.054, "formation_energy_eV_per_atom": -0.686, "structure_is_by_analogy": true}], "energy_above_that_mixture_meV_per_atom": 65}, "notes_on_the_results": {"notes": ["The formation energy is relative to double hcp La, tetragonal In, grey Sn and N₂ molecules.", "No lower state came from starting with parallel spins."]}, "run_times": {"relaxation_and_ground_state": ["The learned potential PET-MAD, first guess at the structure, which DFT may not use (14 atoms): 16 s on 4 vCPUs (AMD EPYC).", "r²SCAN single point, 4 runs (14 atoms): from 25 s (72 k-points, light settings) to 65 s (72 k-points, spin-polarised, light settings) on 4 vCPUs (Intel Xeon), summing to 3.3 min.", "r²SCAN single point (14 atoms, 200 k-points): 11 s on 16 vCPUs (Intel Xeon).", "r²SCAN relaxation (14 atoms, 120 k-points, 5 steps): 24 s on 16 vCPUs (Intel Xeon).", "r²SCAN single point with band energies (14 atoms, 120 k-points, bands at 110 k-points): 37 s on 16 vCPUs (Intel Xeon).", "r²SCAN single point with density of states (14 atoms, 48 k-points, 384-point k-mesh for the density of states): 22 s on 16 vCPUs (Intel Xeon).", "r²SCAN+SOC single point with density of states (14 atoms, 48 k-points, 384-point k-mesh for the density of states): 2.6 min on 16 vCPUs (Intel Xeon).", "Together these used 82 vCPU-minutes."]}}